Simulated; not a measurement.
{"formula": "CePd2P2", "space_group": "I4/mmm", "property": "plasma frequency and Fermi velocity", "method": {"name": "r²SCAN", "program": "The DFT code and BoltzTraP2 26.3.1", "known_error": "In our tests on 28 metals, its plasma frequencies missed the measured ones by 13% in the median and were mostly too high, most of all in the magnets Fe and FeSn, at 1.7 and 2.6 times the measured."}, "notes": ["BoltzTraP2 interpolated the bands from 264 irreducible k-points. The sums over the Fermi surface are at 300 K, without spin–orbit coupling. The plasma frequency is Drude's, unscreened. All electrons are taken to have one mean free path λ, which isn't calculated. Correlations that make electrons heavier are left out.", "These are the figures of the magnetic order that is given, and can change much with that order.", "Where Ce's 4f states lie at the Fermi level, their correlation can make the real velocity and plasma frequency far lower.", "The remaining notes are on the crystal's structure and ground state.", "r²SCAN leaves the 4f electron of trivalent Ce at the Fermi level, which can make an insulator a metal. A partly filled 4f shell has several states in r²SCAN, and a calculation can end in one that is up to 0.1 eV per atom above the lowest.", "r²SCAN can give a metal moments that are too large, or that the real one lacks, and can choose the wrong order."], "caution": "The crystal's structure or ground state is in some doubt; see the notes after the results.", "values": {"plasma_frequency_eV": 3.85, "rms_fermi_velocity_1e5_m_per_s": 5.42, "resistivity_times_mean_free_path_1e-16_ohm_m2": 18.6, "lowest_plasma_frequency_eV": 3.7, "highest_plasma_frequency_eV": 4.12, "resistivity_times_mean_free_path_along_best_axis_1e-16_ohm_m2": 18.3, "resistivity_times_mean_free_path_along_worst_axis_1e-16_ohm_m2": 18.8, "spin_polarisation_of_current_percent": -14}, "structure": {"cell": {"a": 4.13, "c": 10.057}, "sites": [["Ce", "2a", 0, 0, 0], ["Pd", "4d", 0, 0.5, 0.25], ["P", "4e", 0, 0, 0.3884]], "relaxed_in": "r²SCAN", "starting_structure": "a calculated one from the Materials Project"}, "ground_state": {"method": "r²SCAN", "program": "dft", "energy_above_hull_meV_per_atom": 9, "magnetic_order": "ferromagnetic", "kind_of_order_is_decided_in_this_method": false}, "notes_on_the_results": {"notes": ["The plasma frequency is 3.70 eV in the ab plane and 4.12 along c, with a root mean square of 3.85.", "The resistivity times λ is 18.8 × 10⁻¹⁶ Ω m² in the ab plane and 18.3 along c, with a harmonic mean of 18.6.", "The mean plasma frequency is 2.52 eV for the majority spin and 2.91 eV for the minority spin, which add in squares. In these sums the two spins have 0.20 and 0.13 states per eV and atom, with root-mean-square velocities of 4.58 and 6.48 × 10⁵ m/s. With one relaxation time, the current's spin polarisation is 14%, in favour of the minority spin.", "The remaining notes are on the crystal's structure and ground state.", "The magnetic order is undecided, since the lowest states are too close to rank with confidence."]}, "run_times": {"this_property": ["r²SCAN single point with band energies (5 atoms, 1,152 k-points, bands at 89 k-points, spin-polarised): 63 s on 4 vCPUs (Intel Xeon).", "r²SCAN single point with band energies, 2 runs (5 atoms, 1,152 k-points, spin-polarised): 24 s (bands at 264 k-points) and 45 s (bands at 320 k-points) on 16 vCPUs (Intel Xeon).", "BoltzTraP2, band interpolation and Boltzmann transport, 2 runs (5 atoms, 8 bands): 8 s (264 irreducible k-points) and 9 s (89 irreducible k-points) on 4 vCPUs (AMD EPYC).", "Together these used 24 vCPU-minutes."]}}